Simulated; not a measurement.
{"formula": "C20H44N4NiO4P2S4", "space_group": "P-1", "property": "spin–orbit splittings at the band edges", "method": {"name": "r²SCAN with spin–orbit coupling", "program": "dft", "known_error": "In our tests on 11 semiconductors with no atom heavier than tellurium, r²SCAN's split-off energies were typically 5% under the measured ones (in Carrier and Wei, arXiv:cond-mat/0403409), while its gaps are usually too narrow, and its spin splittings have had only one test against measurement (Sakano et al., arXiv:1205.3005)."}, "notes": ["The bands, and so the gap, were made self-consistent with spin–orbit coupling, with no atom moved.", "The crystal has an inversion, which with time reversal keeps every level twofold, so no band's spins are split.", "Coordinates of k are in the reciprocal axes of the conventional cell."], "caution": "The crystal's structure or ground state is in some doubt; see the notes after the results.", "structure": {"cell": {"a": 8.687, "b": 9.733, "c": 10.419, "alpha": 102.92, "beta": 107.66, "gamma": 102.82}, "sites": [["N", "2i", 0.2023, 0.007, 0.1425], ["N", "2i", 0.2526, 0.8008, 0.2166], ["H", "2i", 0.0161, 0.8801, 0.5382], ["H", "2i", 0.0372, 0.3614, 0.7732], ["H", "2i", 0.0245, 0.0193, 0.3182], ["H", "2i", 0.0464, 0.825, 0.6926], ["H", "2i", 0.0326, 0.4855, 0.2523], ["H", "2i", 0.1338, 0.6617, 0.385], ["H", "2i", 0.1385, 0.5837, 0.0855], ["H", "2i", 0.1423, 0.4316, 0.4773], ["H", "2i", 0.2005, 0.3721, 0.6286], ["H", "2i", 0.2638, 0.6937, 0.9416], ["H", "2i", 0.2638, 0.6386, 0.768], ["H", "2i", 0.2994, 0.1827, 0.5066], ["H", "2i", 0.2692, 0.0747, 0.899], ["H", "2i", 0.3231, 0.4795, 0.2439], ["H", "2i", 0.3602, 0.87, 0.2995], ["H", "2i", 0.3596, 0.4601, 0.5741], ["H", "2i", 0.3722, 0.5663, 0.8976], ["H", "2i", 0.3437, 0.2609, 0.9037], ["H", "2i", 0.4206, 0.6565, 0.3731], ["H", "2i", 0.4477, 0.6249, 0.2075], ["H", "2i", 0.4485, 0.1323, 0.8536], ["H", "2i", 0.465, 0.8888, 0.9011], ["Ni", "1a", 0, 0, 0], ["C", "2i", 0.0337, 0.13, 0.3786], ["C", "2i", 0.0742, 0.605, 0.2708], ["C", "2i", 0.1643, 0.8625, 0.1328], ["C", "2i", 0.2006, 0.6417, 0.1997], ["C", "2i", 0.2152, 0.2331, 0.4452], ["C", "2i", 0.231, 0.3837, 0.5367], ["C", "2i", 0.3401, 0.6648, 0.88], ["C", "2i", 0.358, 0.5981, 0.2593], ["C", "2i", 0.3833, 0.1663, 0.9239], ["C", "2i", 0.5004, 0.2075, 0.0767], ["P", "2i", 0.3591, 0.1544, 0.2586], ["O", "2i", 0.2769, 0.2603, 0.3343], ["O", "2i", 0.4091, 0.2533, 0.1676], ["S", "2i", 0.025, 0.2324, 0.0086], ["S", "2i", 0.4539, 0.8894, 0.6167]], "relaxed_in": "r²SCAN+rVV10", "starting_structure": "a measured one from the Crystallography Open Database"}, "values": {"r²SCAN_gap_without_the_coupling_eV": 1.86, "r²SCAN_gap_with_the_coupling_eV": 1.84, "valence_top_at": "zone-boundary point k = (0, 0, 0.5)", "conduction_bottom_at": "zone-boundary point k = (0, 0, 0.5)", "valence_split_off_energy_eV": 0.17, "valence_spin_splitting_meV": 0, "valence_spin_splitting_coefficient_α_eV_Å": 0, "conduction_spin_splitting_meV": 0, "conduction_spin_splitting_coefficient_α_eV_Å": 0}, "ground_state": {"method": "r²SCAN+rVV10", "program": "dft", "energy_above_hull_meV_per_atom": 119, "magnetic_order": "none"}, "notes_on_the_results": {"notes": ["Without the coupling, the valence edge at the zone-boundary point k = (0, 0, 0.5) has three levels within 233 meV. With it, the second pair of levels there lies 149 meV lower than the first, and the third 307 meV lower. That fits one threefold level which the crystal field has split, with a split-off energy of 169 meV, though the levels' orbitals weren't examined.", "Without the coupling, the conduction edge isn't a threefold level that lies clear of the other bands, so it gets no split-off energy.", "The remaining notes are on the crystal's structure and ground state.", "Its volume ends 6% smaller than in the measured structure from which it began. The calculation leaves out thermal and zero-point expansion.", "In our tests on crystals of molecules, so narrow a gap in r²SCAN+rVV10 was typically 40 to 50% narrower than HSE06's."]}, "run_times": {"this_property": ["r²SCAN single point, 2 runs (79 atoms): 13 s (12 k-points) and 2.1 min (64 k-points) on 16 vCPUs (Intel Xeon).", "r²SCAN single point with band energies, 2 runs (79 atoms, 12 k-points): 19 s (bands at 15 k-points) and 55 s (bands at 68 k-points) on 16 vCPUs (Intel Xeon).", "r²SCAN+SOC single point with band energies (79 atoms, 12 k-points, with a search for the band edges over many further k-points): 48 s on 16 vCPUs (Intel Xeon).", "Together these used 70 vCPU-minutes."]}}